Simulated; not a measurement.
{"formula": "YZn4", "space_group": "I4/mmm", "property": "optical response and colour of a metal", "method": {"name": "r²SCAN", "program": "dft", "known_error": "In our tests on 21 metals, its reflectance near 633 nm missed the measured one by 4 percentage points in the median, but by 19 to 28 in copper, TiN and AuAl₂, and in an earlier test by 38 in VN."}, "notes": ["The spectrum is that of independent particles, without local fields or spin–orbit coupling. The free electrons' damping isn't calculated, but taken as 0.1 eV. The transitions between bands are smeared by 0.1 eV, and their lifetimes, which would smooth peaks and dips, are left out.", "A reflectance is a flat surface's at normal incidence, and the colour is that of its mirror reflection in daylight. They and ε are means over polarisations. The film is free-standing and has that mean ε, and the sunlight is AM1.5G. The sphere is far smaller than the wavelength, and a value for a range is a mean over photon energy. The dip is the lowest clear local minimum from 390 to 750 nm, and its place is only rough.", "The lowest plasmon is taken as the first energy at which ε₁ rises through zero with an ε₂ under 2, or under 5 if that zero is sharp. The strongest peak of energy loss can lie far higher. Over 8 eV ε₁ often grazes zero, so the plasmon can be many eV wide, and another zero could have counted. Its energy hasn't been tested against measurement."], "structure": {"cell": {"a": 4.132, "c": 10.347}, "sites": [["Y", "2a", 0, 0, 0], ["Zn", "4d", 0, 0.5, 0.25], ["Zn", "4e", 0, 0, 0.3843]], "relaxed_in": "r²SCAN", "starting_structure": "a calculated one from the Alexandria database"}, "values": {"unscreened_plasma_energy_of_free_electrons_eV": 6.54, "least_unscreened_plasma_energy_over_polarisations_eV": 6.47, "polarisation_of_plasmon_and_onset": "none, as they are those of the mean ε", "lowest_plasmon_eV": 13.03, "interband_onset_eV": null, "reflectance_percent": {"450 nm": 42, "550 nm": 46, "633 nm": 66, "650 nm": 69}, "permittivity_at_633_nm": {"ε1": -7.8, "ε2": 7.5}, "dip_in_reflectance": {"wavelength_nm": 490, "reflectance_percent": 40}, "interband_ε2": {"0.5 eV": 48, "0.75 eV": 46, "1 eV": 29, "1.25 eV": 19, "1.5 eV": 11, "2 eV": 6.9, "3 eV": 11, "5 eV": 7.8}, "plasmonic_quality_−ε1/ε2_at_633_nm": 1.0, "colour_CIELAB": {"L*": 76, "a*": 12, "b*": 8, "C*": 15}, "sunlight_absorbed_by_an_opaque_piece_percent": 32, "daylight_through_a_10_nm_film_percent": 46, "width_of_hyperbolic_range_eV": 0.0, "absorption_of_a_small_sphere_in_water_um2_per_um3": {"400 to 700 nm": 25, "700 to 1350 nm": 3.6}, "mean_interband_ε2_from_800_to_2500_nm": 31}, "ground_state": {"method": "r²SCAN", "program": "dft", "energy_above_hull_meV_per_atom": 10, "magnetic_order": "none"}, "notes_on_the_results": {"notes": ["The free electrons' plasma energy is 6.54 eV (6.5 across c and 6.7 along c). The mean ε₁ first rises through zero at 2.48 eV, but with an ε₂ of 8.9 that is too damped to count as a plasmon. The lowest zero that is sharp, or has little loss, is the plasmon at 13.03 eV.", "Up to 8 eV, the mean ε₂ of the transitions between bands has a local peak of 15 at 3.7 eV. It is already over 1 at 0.3 eV, the lowest energy that is looked at, so no onset is given. A clear window, in which it stays under 1 just above the plasmon, is looked for only where the plasmon lies under 5 eV.", "At 633 nm, depending on the polarisation, it reflects 64% across c and 70% along c, a contrast of 6 points.", "Between 0.5 and 5 eV, a small sphere of it in water absorbs with its most prominent peak at 2.20 eV, where its cross-section for each volume is 32 μm² per μm³ and ε is −3.7 + 5.7i for the polarisation that absorbs most. By 5 eV that cross-section has risen further, to 63. The sphere's plasmon needs ε₁ near −3.5 and a small ε₂.", "From 3.67 eV to 3.89 eV, ε₁ is negative for one polarisation and positive for another, and that is the widest of several such stretches. But to count as hyperbolic it has to be larger in size than ε₂ in both, and no such range is 0.05 eV wide. Within that stretch it comes nearest at 3.84 eV, where ε is −3.2 + 13i across c and 0.17 + 12i along c."]}, "run_times": {"this_property": ["r²SCAN single point with independent-particle optics (5 atoms, 864 k-points, 63 bands, k·p interpolation between the k-points): 43 s on 4 vCPUs (AMD EPYC)."]}}